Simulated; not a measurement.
{"formula": "C3H14F5N", "space_group": "P-1", "property": "refractive index and optical absorption", "method": {"name": "r²SCAN+rVV10 by independent particles, moved to HSE06's gap, without excitons, local fields, phonons or spin–orbit coupling", "program": "dft", "known_error": "In our tests on three crystals of molecules or rare-gas atoms the refractive index was 6 to 9% too high, partly because their relaxed cells are denser than the measured ones."}, "notes": ["The onsets rest on HSE06's gap, which is too narrow in such crystals, and leave out excitons, which lower a real edge and so take back much of that error, or reverse it. In our two tests, that gap lay 0.3 and 0.4 eV above the measured edge of absorption.", "The remaining notes are on the crystal's structure and ground state.", "In a crystal of molecules, the gap in r²SCAN+rVV10 was typically 35 to 45% narrower than by G₀W₀ in our tests."], "caution": "The crystal's structure or ground state is in some doubt; see the notes after the results.", "structure": {"cell": {"a": 6.116, "b": 6.58, "c": 9.887, "alpha": 84.34, "beta": 71.8, "gamma": 88.29}, "sites": [["C", "2i", 0.024, 0.1064, 0.2933], ["C", "2i", 0.1159, 0.5463, 0.7481], ["C", "2i", 0.2961, 0.378, 0.1606], ["H", "2i", 0, 0.0659, 0.1947], ["H", "2i", 0.0733, 0.3865, 0.7523], ["H", "2i", 0.0959, 0.3654, 0.3707], ["H", "2i", 0.1354, 0.5812, 0.849], ["H", "2i", 0.1316, 0.9235, 0.6168], ["H", "2i", 0.1674, 0.0226, 0.314], ["H", "2i", 0.2717, 0.5855, 0.6605], ["H", "2i", 0.2448, 0.9172, 0.9687], ["H", "2i", 0.279, 0.3333, 0.0613], ["H", "2i", 0.3022, 0.7037, 0.3908], ["H", "2i", 0.3259, 0.5415, 0.1522], ["H", "2i", 0.4338, 0.2921, 0.1872], ["H", "2i", 0.4038, 0.2097, 0.5308], ["H", "2i", 0.4293, 0.1418, 0.7894], ["N", "2i", 0.0768, 0.3283, 0.2765], ["F", "2i", 0.1413, 0.6569, 0.4233], ["F", "2i", 0.1416, 0.8065, 1.0148], ["F", "2i", 0.4115, 0.0874, 0.8914], ["F", "2i", 0.3719, 0.2073, 0.441], ["F", "2i", 0.4728, 0.225, 0.6567]], "relaxed_in": "r²SCAN+rVV10", "starting_structure": "a calculated one from the Materials Project"}, "values": {"refractive_index_at_long_wavelengths": 1.4, "electronic_permittivity": 1.97, "refractive_index_at_589_nm": 1.41, "refractive_index_at_589_nm_by_polarisation": {"at 33° from b": 1.39, "at 35° from c": 1.41, "at 58° from b": 1.43}, "birefringence_at_long_wavelengths": 0.033, "birefringence_at_589_nm": 0.034, "abbe_number": 100, "onset_of_direct_absorption_at_1_per_μm_eV": 9.94, "onset_above_band_gap_eV": 0.18, "onset_of_direct_absorption_at_10_per_μm_eV": 10.53, "direct_absorption_at_589_nm_per_μm": 0, "efficiency_of_an_ideal_solar_cell_0.5_μm_thick_by_direct_absorption_percent": 0.0}, "ground_state": {"method": "r²SCAN+rVV10", "program": "dft", "energy_above_hull_meV_per_atom": 66, "magnetic_order": "none"}, "notes_on_the_results": {"notes": ["Every transition is moved up by 1.39 eV, which makes the least direct gap 9.76 eV, as in HSE06. That is also its band gap.", "The transition across r²SCAN+rVV10's least direct gap, at Γ, is weak: its Kane energy 2|p|²/m is 0.54 eV, as a mean over polarisations. That is summed over the 2 transitions within about 0.03 eV of the lowest. The first transition at that point whose mean Kane energy is 1 eV or more lies 0.21 eV higher.", "Some polarisation reaches 1 per μm at 9.80 eV, and at 10.01 eV all of them do, a spread of 0.21 eV. The first polarisation lies nearly perpendicular to the ab plane and the last at 21° from b, 90° apart.", "Up to 17 eV, the mean ε₂, smoothed by 0.1 eV, has a peak of 3.3 at 15.3 eV.", "The remaining notes are on the crystal's structure and ground state.", "The crystal's relaxation moved far from the starting structure."]}, "run_times": {"this_property": ["HSE06 single point with band energies (46 atoms, 18 k-points, bands at 7 k-points): 37 s on 16 vCPUs (Intel Xeon).", "r²SCAN+rVV10 single point with independent-particle optics (46 atoms, 60 k-points, 183 bands, k·p interpolation between the k-points): 57 s on 16 vCPUs (Intel Xeon).", "r²SCAN+rVV10 single point with independent-particle optics (46 atoms, 60 k-points, 1 k-point for the optics, 84 empty bands): 46 s on 16 vCPUs (Intel Xeon).", "Together these used 37 vCPU-minutes."]}}